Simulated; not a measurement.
{"formula": "Cs5TcO4F2", "space_group": "Amm2", "property": "band gap", "method": {"name": "HSE06, without phonons or spin–orbit coupling", "program": "dft", "known_error": "In our one test on a magnet of a 4d or 5d metal HSE06's gap was about 2 eV wider than the measured one, and in 44 magnetic insulators of 3d metals it missed by 0.7 eV on average."}, "notes": ["Whether the gap is direct is judged in the zone of the magnetic cell, which is twice as large as the crystal's primitive cell and folds its bands.", "The remaining notes are on the crystal's structure and ground state.", "r²SCAN+rVV10 can choose the wrong magnetic order, or give one to a crystal that really has none."], "caution": "The crystal's structure or ground state is in some doubt; see the notes after the results.", "values": {"band_gap_eV": 2.44, "gap_type": "indirect", "least_direct_gap_eV": 2.52}, "structure": {"cell": {"a": 8.402, "b": 10.399, "c": 6.941}, "sites": [["Cs", "2a", 0, 0, 0], ["Cs", "8f", 0.2652, 0.1821, 0.4928], ["Tc", "2b", 0.5, 0, -0.0052], ["O", "4c", 0.3232, 0, 0.1484], ["O", "4e", 0.5, 0.1385, 0.8299], ["F", "4d", 0, 0.2314, 0.7486]], "relaxed_in": "r²SCAN+rVV10", "starting_structure": "a calculated one from the Alexandria database"}, "ground_state": {"method": "r²SCAN+rVV10", "program": "dft", "energy_above_hull_meV_per_atom": 41, "band_gap_eV": 1.19, "magnetic_order": "antiferromagnetic", "kind_of_order_is_decided_in_this_method": false}, "notes_on_the_results": {"notes": ["The remaining notes are on the crystal's structure and ground state.", "The magnetic order is undecided, since the lowest states are too close to rank with confidence."]}, "run_times": {"this_property": ["HSE06 single point with band energies (24 atoms, 18 k-points, bands at 6 k-points, spin-polarised): 57 s on 32 vCPUs (Intel Xeon)."]}}